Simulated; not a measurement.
{"formula": "Al2SnTe", "space_group": "I-42d", "property": "Pockels effect", "method": {"name": "r²SCAN perturbation theory for χ⁽²⁾, the Raman tensors and the Born charges, and r²SCAN+rVV10 finite displacements for the vibrations at Γ, in a clamped cell at 0 K and at low optical frequency", "program": "The DFT code, with our own scripts for combining those by Veithen, Gonze and Ghosez's formula", "known_error": "In our tests on three crystals whose gaps in r²SCAN are under 1.5 eV, CdSe's r was 0.9 times the measured one, GaAs's 1.4 times, and CuCl's had the wrong sign."}, "notes": ["r is in Voigt's notation, with x, y and z along a, b and c. Symmetry gives the entries that aren't listed, and all change sign in the inverted crystal.", "Each largest value is over all polarisations of the light and directions of the field. The field's sense, which isn't given, is the one that makes r positive, and its parts' signs follow that.", "A field E changes the refractive index n by −n³rE/2.", "The values leave out spin–orbit coupling.", "The remaining notes are on the crystal's structure and ground state.", "The gap in r²SCAN+rVV10 is typically 20 to 30% too narrow, by our tests.", "With spin–orbit coupling a gap in r²SCAN+rVV10 is usually too narrow, so it needn't be nearer the real one than the gap without."], "structure": {"cell": {"a": 6.21, "c": 12.451}, "sites": [["Al", "8d", 0.2336, 0.25, 0.125], ["Sn", "4a", 0, 0, 0], ["Te", "4b", 0, 0, 0.5]], "relaxed_in": "r²SCAN+rVV10", "starting_structure": "a calculated one from the Alexandria database"}, "values": {"largest_r_pm_per_V": 3.59, "largest_n3r_pm_per_V": 138, "largest_n3r_over_the_permittivity_along_the_field_pm_per_V": 10.3, "of_the_largest_r": {"light_polarised": "at θ = 58° from z and φ = 45° from x", "field": "at θ = 49° from z and φ = 45° from x", "electrons_part_pm_per_V": 3.71, "ions_part_pm_per_V": -0.12, "clamped_permittivity_along_the_field": 13.4, "vibrations_that_give_most": [{"frequency_cm-1": 331, "part_pm_per_V": -0.14, "kinetic_energy": "83% on Al and 16% on Sn"}, {"frequency_cm-1": 344, "part_pm_per_V": -0.13, "kinetic_energy": "84% on Al and 16% on Sn"}, {"frequency_cm-1": 86, "part_pm_per_V": 0.1, "kinetic_energy": "45% on Sn, 42% on Te and 13% on Al"}]}, "r_pm_per_V": {"r63": 3.3, "r41": 2.99}, "electrons_parts_pm_per_V": {"r63": 3.27, "r41": 3.19}, "ions_parts_pm_per_V": {"r63": 0.03, "r41": -0.2}, "refractive_indices_for_light_polarised": {"across c": 3.361, "along c": 3.405}}, "ground_state": {"method": "r²SCAN+rVV10", "program": "dft", "energy_above_hull_meV_per_atom": 82, "magnetic_order": "none"}, "notes_on_the_results": {"notes": ["The electrons' response keeps r²SCAN's own gap, which is about 1.4 eV on its k-mesh, though a mesh can miss the band edges. The cell is clamped, as above its acoustic resonances, so the part that a piezoelectric strain adds is left out.", "The product n³r is largest for about the same light and field as r.", "The ratio of n³r to the clamped permittivity along the field is largest for about the same light and field as r."]}, "run_times": {"this_property": ["r²SCAN DFPT Raman tensors and χ⁽²⁾ with their ground state (8 atoms, 4×4×4 k-mesh, 8×8×8 k-mesh for the density and further k-points of its own for the field's response): 4.8 min on 16 vCPUs (AMD EPYC).", "r²SCAN+rVV10 finite-difference Γ-point phonons with their ground state (8 atoms, 5×5×5 k-mesh): 61 s on 16 vCPUs (AMD EPYC).", "r²SCAN DFPT permittivity and Born charges with their ground state (8 atoms, 5×5×5 k-mesh, 9×9×9 k-mesh for the density and further k-points of its own for the field's response): 3.1 min on 4 vCPUs (Intel Xeon Platinum 8259CL).", "Together these used 1.8 vCPU-hours."]}}